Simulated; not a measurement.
{"formula": "ThO2", "space_group": "Fm-3m", "property": "the gap and the moments in a hybrid functional", "method": {"name": "a hybrid functional, starting from the crystal as relaxed in r²SCAN", "program": "dft", "settings": {"hybrid": "PBE0"}, "run_in": "PBE0", "as_run": ["The DFT code calculated the crystal as relaxed in r²SCAN, with no atom moved, in PBE0, which has 25% exact exchange at every range, with the rest of exchange and correlation from PBE."], "in_general": "Bands and any moments are made self-consistent in the hybrid from the ground state's magnetic order, with atoms held and without spin–orbit coupling. The less a crystal screens, the more exact exchange it needs. In our tests against 125 nonmagnetic solids' measured gaps, HSE06 was mostly nearer where PBE0 gave under 5 eV, which averaged 0.5 too wide. PBE0 was nearer above. Beyond 6.5 eV both fell short. The DFT code gives the levels and the moments, and our own scripts find the band edges among them."}, "notes": ["The DFT code calculated the crystal as relaxed in r²SCAN, with no atom moved, in PBE0, which has 25% exact exchange at every range, with the rest of exchange and correlation from PBE."], "values": {"band_gap_by_PBE0_in_eV": 6.87}, "structure": {"cell": {"a": 5.602}, "sites": [["Th", "4a", 0, 0, 0], ["O", "8c", 0.25, 0.25, 0.25]], "relaxed_in": "r²SCAN", "starting_structure": "a measured one from the Crystallography Open Database"}, "notes_on_the_results": {"notes": ["Band gap (PBE0): 6.87 eV, indirect, from a point near k = (0.52, 0.52, 0) to a point near k = (0.66, 0.66, 0). At their nearest, the two edges' k-points lie 0.22 Å⁻¹ apart. The least direct gap is 6.96 eV, at a point near k = (0.6, 0.6, 0). r²SCAN's own gap is 4.91 eV, and its least direct gap is 4.99 eV. Here k is in the reciprocal axes of the conventional cell."]}, "run_times": {"this_calculation": ["PBE0 single point with band energies (3 atoms, 5×5×5 k-mesh, bands at 5 k-points): 4 s on 16 vCPUs (Intel Xeon)."]}}